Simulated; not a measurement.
{"formula": "TlMo2O2Cl7", "space_group": "Pmmn", "property": "refractive index and optical absorption", "method": {"name": "r²SCAN+U+rVV10 by independent particles, moved to HSE06's gap, without excitons, local fields, phonons or spin–orbit coupling", "program": "dft", "known_error": "We have no test on magnets, and in our tests on 54 other crystals with direct gaps over 1.2 eV, it missed the refractive index measured below the gap by 3% on average."}, "notes": ["Those differ slightly, which adds to the error of any difference between the runs, and can by itself fail a check.", "Spin–orbit coupling, which is left out, may change the gap and this spectrum.", "The onsets share the error of HSE06's gap. In our one test on a magnet of a 4d or 5d metal HSE06's gap was about 2 eV wider than the measured one, and in 44 magnetic insulators of 3d metals it missed by 0.7 eV on average.", "The remaining notes are on the crystal's structure and ground state.", "r²SCAN+U+rVV10 can choose the wrong magnetic order, or give one to a crystal that really has none.", "A U can give moments to a compound with one d electron that really has none, as it does the metal SrVO₃, and VO₂, whose ions really pair."], "caution": "Some of these results are doubtful; see the notes after them.", "values": {"refractive_index_at_long_wavelengths": 2.09, "electronic_permittivity": 4.37, "refractive_index_at_589_nm": 2.2, "refractive_index_at_589_nm_by_polarisation": {"along a": 2.18, "along b": 2.14, "along c": 2.26}, "birefringence_at_long_wavelengths": 0.096, "birefringence_at_589_nm": 0.12, "abbe_number": null, "onset_of_direct_absorption_at_1_per_μm_eV": 2.81, "onset_above_band_gap_eV": 0.33, "onset_of_direct_absorption_at_10_per_μm_eV": 3.63, "direct_absorption_at_589_nm_per_μm": 0, "efficiency_of_an_ideal_solar_cell_0.5_μm_thick_by_direct_absorption_percent": 6.4}, "structure": {"origin_choice": 2, "cell": {"a": 6.894, "b": 9.517, "c": 8.813}, "sites": [["Tl", "2a", 0.25, 0.25, 0.0502], ["Mo", "4e", 0.25, 0.5659, 0.6777], ["O", "4e", 0.25, 0.0075, 0.5076], ["Cl", "2b", 0.25, 0.75, 0.9076], ["Cl", "4f", 0.5097, 0.25, 0.3996], ["Cl", "8g", 0.0085, 0.0559, 0.8061]], "relaxed_in": "r²SCAN+U+rVV10 (U = 2.7 eV on Mo)", "starting_structure": "a calculated one from the Materials Project"}, "ground_state": {"method": "r²SCAN+U+rVV10", "program": "dft", "energy_above_hull_meV_per_atom": 34, "magnetic_order": "antiferromagnetic"}, "notes_on_the_results": {"notes": ["Every transition is moved up by 0.15 eV, which makes the least direct gap 2.48 eV, as in HSE06. That is also its band gap.", "The transition across r²SCAN+U+rVV10's least direct gap is forbidden or nearly so: its Kane energy 2|p|²/m is under 0.01 eV. The first transition at that point whose mean Kane energy is 1 eV or more lies 1.35 eV higher.", "Direct absorption that is under 1 per μm, but can still matter in a thick piece, begins at the least direct gap of 2.48 eV.", "Some polarisation reaches 1 per μm at 2.79 eV, and at 3.06 eV all of them do, a spread of 0.27 eV. By axis, it is first reached at 2.82 eV along a, 2.79 eV along b and 2.85 eV along c. In between, the strongest absorption falls back to 1.5 per μm, at 2.96 eV.", "Up to 9 eV, the mean ε₂, smoothed, has peaks of 3.6 at 4.1 eV and 7.9 at 6.9 eV.", "The mean index rises by 0.1031 from 656 to 486 nm, for an Abbe number of 11.6, which doesn't count, since the crystal absorbs at or near those wavelengths.", "Sunlight (AM1.5G) offers 6.5 mA/cm² above the band gap of 2.48 eV, of which a film 500 nm thick on a mirror, with no reflection at its front, absorbs 3.2. With only the radiative loss of a perfect absorber with that gap, a film's efficiency would be 6.4%.", "In a magnet one shift for all transitions is crude, and those within an ion's own shell, which colour many such crystals, are missing. Local fields would lower the index and the absorption most for light polarised perpendicular to its layers. In our tests on four layered semiconductors, that index less the one within the layers was 0.2 to 0.6 too high, so a large birefringence may be half the real one, and a small one many times too small or of the wrong sign. With Tl, spin–orbit coupling could lower the edge by anything from almost nothing to about 1.2 eV, depending on which states form it. If p, d or f levels of Tl form a band edge, spin–orbit coupling mixes them, which can brighten a weak or forbidden transition, though not one that parity forbids, and can shrink the spread between polarisations.", "The order of its spins splits polarisations that the given structure makes alike, so the spread of the onsets is unsure, and the birefringence may owe something to that order.", "The remaining notes are on the crystal's structure and ground state.", "The gap in r²SCAN+U+rVV10 may be too narrow, but a U on Mo or W can also open a gap in a crystal that is really a metal."]}, "run_times": {"this_property": ["HSE06 single point with band energies (48 atoms, 4 k-points, bands at 5 k-points, spin-polarised): 2.2 min on 32 vCPUs (AMD EPYC).", "PBEsol+U single point, 2 runs (48 atoms, 4 k-points, spin-polarised): 37 to 43 s each on 4 vCPUs (AMD EPYC).", "PBEsol+U search for the lowest filling of the orbitals (48 atoms, 4 k-points, spin-polarised, light settings): 83 s on 4 vCPUs (AMD EPYC).", "HSE06 single point with band energies (48 atoms, 4 k-points, bands at 5 k-points, spin-polarised): 38 min on 32 vCPUs (AMD EPYC).", "r²SCAN+U+rVV10 single point with independent-particle optics (48 atoms, 36 k-points, 251 empty bands, spin-polarised): 1.8 h on 32 vCPUs (AMD EPYC).", "r²SCAN+U+rVV10 single point with independent-particle optics (48 atoms, 36 k-points, 1 k-point for the optics, 121 empty bands, spin-polarised): 2.4 min on 16 vCPUs (AMD EPYC).", "Together these used 81 vCPU-hours."]}}